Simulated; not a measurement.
{"formula": "ScZnIn", "space_group": "Imm2", "property": "plasma frequency and Fermi velocity", "method": {"name": "r²SCAN", "program": "The DFT code and BoltzTraP2 26.3.1", "known_error": "In our tests on 28 metals, its plasma frequencies missed the measured ones by 13% in the median and were mostly too high, most of all in the magnets Fe and FeSn, at 1.7 and 2.6 times the measured."}, "notes": ["BoltzTraP2 interpolated the bands from 2178 irreducible k-points. The sums over the Fermi surface are at 300 K, without spin–orbit coupling. The plasma frequency is Drude's, unscreened. All electrons are taken to have one mean free path λ, which isn't calculated. Correlations that make electrons heavier are left out.", "These are the figures of the magnetic order that is given, and can change much with that order."], "caution": "The crystal's structure or ground state is in some doubt; see the notes after the results.", "structure": {"cell": {"a": 4.531, "b": 6.728, "c": 7.889}, "sites": [["Sc", "2a", 0, 0, 0], ["Sc", "2b", 0, 0.5, 0.0076], ["Zn", "4d", 0, 0.2048, 0.6718], ["In", "4d", 0, 0.2343, 0.3361]], "relaxed_in": "r²SCAN", "starting_structure": "a calculated one from the Open Quantum Materials Database"}, "values": {"plasma_frequency_eV": 3.52, "rms_fermi_velocity_1e5_m_per_s": 4.45, "resistivity_times_mean_free_path_1e-16_ohm_m2": 19.0, "lowest_plasma_frequency_eV": 3.14, "highest_plasma_frequency_eV": 3.74, "resistivity_times_mean_free_path_along_best_axis_1e-16_ohm_m2": 17.6, "resistivity_times_mean_free_path_along_worst_axis_1e-16_ohm_m2": 22.9, "spin_polarisation_of_current_percent": 5}, "ground_state": {"method": "r²SCAN", "program": "dft", "energy_above_hull_meV_per_atom": 42, "magnetic_order": "ferromagnetic", "kind_of_order_is_decided_in_this_method": false}, "notes_on_the_results": {"notes": ["The plasma frequency is 3.74 eV along a, 3.64 along c and 3.14 along b, with a root mean square of 3.52.", "The resistivity times λ is 17.6 × 10⁻¹⁶ Ω m² along c, 17.6 along a and 22.9 along b, with a harmonic mean of 19.0.", "The mean plasma frequency is 2.55 eV for the majority spin and 2.42 eV for the minority spin, which add in squares. In these sums the two spins have 0.28 and 0.20 states per eV and atom, with root-mean-square velocities of 4.21 and 4.76 × 10⁵ m/s. With one relaxation time, the current's spin polarisation is 5%, in favour of the majority spin.", "The remaining notes are on the crystal's structure and ground state.", "The crystal lies 42 meV per atom above another structure of this formula, one from OQMD in space group P6_3mc.", "The magnetic order is undecided, since the lowest states are too close to rank with confidence. DFT often gives a metal weak moments that the real one lacks, so this one's may not be real."]}, "run_times": {"this_property": ["r²SCAN single point with band energies, 8 runs (6 atoms, 768 k-points, spin-polarised): from 22 s (bands at 110 k-points) to 1.8 min (bands at 1,089 k-points) on 16 vCPUs (Intel Xeon), summing to 7.4 min.", "BoltzTraP2, band interpolation and Boltzmann transport, 4 runs (6 atoms, 8 bands): from 6 s (320 irreducible k-points) to 29 s (2,178 irreducible k-points) on 4 vCPUs (AMD EPYC), summing to 52 s.", "Together these used 2.0 vCPU-hours."]}}